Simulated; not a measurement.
{"formula": "Fe3Pd2", "space_group": "P4/mmm", "property": "relaxed structure and formation energy", "method": {"name": "r²SCAN", "program": "dft", "known_error": "On magnetic metals in our tests, it missed measured formation enthalpies by 0.08 eV per atom and volumes by 2% on average. Its competing phases and elements may have used one too. Put on one zero, their energies agreed within 0.13 meV per atom in nine of ten, but about one magnetic run in fifty ended in another state."}, "notes": ["A learned potential took the relaxation's first steps, and DFT finished it. No distortion of lower symmetry was looked for, except any that an order of spins or orbitals brings, so the crystal may be unstable against one.", "The hull is built from a list of measured and predicted phases of these elements, in the same method. Most of those were relaxed by a learned potential and then loosely by DFT, which in a few left the potential's cell as it was.", "In our tests the cohesive energies of 22 transition metals missed by 0.4 eV per atom on average, and a compound carries its elements' errors in proportion.", "The states at the Fermi level are averaged over about 0.1 eV.", "A label such as Fe1 counts that element's sites, in the structure's order.", "The formation energy is relative to ferromagnetic bcc Fe and fcc Pd (ferromagnetic in r²SCAN, unlike the real metal; the moments lower it by about 10 meV per atom).", "Our list of phases has no other structure of this formula, so none was compared.", "r²SCAN puts the magnetic metals Cr, Fe and Co too low in energy beside many of their compounds, so one that has been made can seem unstable, most of all where that element is among its competing phases. In our tests, the formation energies of CoSb, Co₂P, Zr₂Co, HfCo₂, FeGe, FeSi and Cr₃Si lay about 0.1 to 0.2 eV per atom above measured ones, but those of Pt's alloys with Cr or Fe (CrPt₃, FePt, FePt₃ and Fe₃Pt) lay about as far below.", "r²SCAN can give a metal moments that are too large, or that the real one lacks, and can choose the wrong order."], "structure": {"cell": {"a": 2.739, "c": 17.825}, "sites": [["Fe", "1a", 0, 0, 0], ["Fe", "1d", 0.5, 0.5, 0.5], ["Fe", "2g", 0, 0, 0.2071], ["Fe", "2g", 0, 0, 0.4123], ["Pd", "2h", 0.5, 0.5, 0.1031], ["Pd", "2h", 0.5, 0.5, 0.3119]], "relaxed_in": "r²SCAN", "before_relaxation": {"source": "a guess, made by putting other elements into another crystal's structure, and relaxing or resizing it with learned potentials", "space_group": "P4/mmm", "cell": {"a": 2.741, "c": 17.876}, "sites": [["Fe", "1a", 0, 0, 0], ["Fe", "1d", 0.5, 0.5, 0.5], ["Fe", "2g", 0, 0, 0.2073], ["Fe", "2g", 0, 0, 0.4122], ["Pd", "2h", 0.5, 0.5, 0.1036], ["Pd", "2h", 0.5, 0.5, 0.3114]]}}, "values": {"formation_energy_eV_per_atom": -0.089, "energy_above_hull_meV_per_atom": 13, "cohesive_energy_eV_per_atom": 4.53, "band_gap_eV": 0.0, "states_at_fermi_level_per_eV_per_atom": 0.63, "unenhanced_sommerfeld_coefficient_mJ_per_K2_per_mol_of_atoms": 1.48, "density_g_per_cm3": 9.44, "volume_Å3_per_atom": 13.38, "magnetic_order": "ferromagnetic", "kind_of_order_is_decided_in_this_method": true, "net_moment_μB_per_formula_unit": 9.82, "dimensions_of_bonding": 3, "is_polar": false, "nearest_neighbours_Å": {"Fe–Fe": 2.49, "Fe–Pd": 2.64}, "neighbours": {"Fe1": "8 Pd at 2.67 Å and 4 Fe at 2.74 Å [cuboctahedron]", "Fe2": "12 Fe (8 at 2.49 and 4 at 2.74 Å) [cuboctahedron]", "Fe3": "8 Pd (4 at 2.68 and 4 at 2.69 Å) and 4 Fe at 2.74 Å [cuboctahedron]", "Fe4": "8 Fe (4 at 2.49 and 4 at 2.74 Å) and 4 Pd at 2.64 Å", "Pd1": "8 Fe (4 at 2.67 and 4 at 2.68 Å) and 4 Pd at 2.74 Å [cuboctahedron]", "Pd2": "8 Fe (4 at 2.64 and 4 at 2.69 Å) and 4 Pd at 2.74 Å [cuboctahedron]"}, "lowest_mixture_of_other_formulas": [{"formula": "Fe3Pd", "space_group": "P4/nmm", "share_of_atoms": 0.64, "formation_energy_eV_per_atom": -0.07, "structure_is_from": "our own calculations"}, {"formula": "FePd2", "space_group": "I4/mmm", "share_of_atoms": 0.36, "formation_energy_eV_per_atom": -0.161, "structure_is_from": "Alexandria"}], "energy_above_that_mixture_meV_per_atom": 13}, "notes_on_the_results": {"notes": ["The relaxed crystal is itself among the listed phases, one built by analogy with a form of Fe₃Ni₂."]}, "run_times": {"relaxation_and_ground_state": ["The learned potential PET-OMat, first guess at the structure, which DFT may not use (10 atoms): 7 s on 4 vCPUs (Intel Xeon).", "r²SCAN single point, 15 runs (10 atoms): from 12 s (72 k-points, spin-polarised) to 42 s (676 k-points, spin-polarised) on 4 vCPUs (AMD EPYC), summing to 6.5 min.", "r²SCAN single point, 12 runs (spin-polarised, light settings): from 20 s (20 atoms, 196 k-points) to 88 s (20 atoms, 200 k-points) on 16 vCPUs (AMD EPYC), summing to 8.5 min.", "r²SCAN relaxation, 4 runs (10 atoms, spin-polarised): from 17 s (392 k-points, 5 steps) to 28 s (676 k-points, 4 steps) on 16 vCPUs (AMD EPYC), summing to 88 s.", "r²SCAN single point, 2 runs (10 atoms, 392 k-points, spin-polarised, light settings): 65 to 66 s each on 4 vCPUs (AMD EPYC).", "r²SCAN single point (20 atoms, 196 k-points, spin-polarised, light settings): 5.0 min on 32 vCPUs (AMD EPYC).", "r²SCAN single point, 4 runs (20 atoms, spin-polarised, light settings): from 74 s (196 k-points) to 6.2 min (200 k-points) on 16 vCPUs (AMD EPYC), summing to 12 min.", "r²SCAN relaxation, with its SCF unconverged (20 atoms, 196 k-points, spin-polarised): 3.4 min on 16 vCPUs (AMD EPYC).", "r²SCAN relaxation (20 atoms, 196 k-points, spin-polarised, 9 steps): 40 min on 32 vCPUs (AMD EPYC).", "r²SCAN single point with band energies (10 atoms, 676 k-points, bands at 198 k-points, spin-polarised): 27 s on 16 vCPUs (AMD EPYC).", "Together these used 31 vCPU-hours."]}}